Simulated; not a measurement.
{"formula": "La2ON", "space_group": "P-3m1", "property": "orbital make-up of the electronic states", "method": {"name": "r²SCAN, with Löwdin's projections of the states", "program": "our DFT code", "known_error": "In our tests on 61 crystals, our DFT code and VASP agreed within 0.05 eV on a centre and 1 point on a share nine times in ten, but another choice of orbitals often changes a share by 10 to 60% of itself, and typically moves a centre by 0.1 eV, or by 0.3 for an early metal's d and 0.7 for a metal's p."}, "notes": ["Our DFT code projects the states on free atoms' orbitals, made orthogonal by Löwdin's method, and our own script averages over energy, so counts and shares are approximate.", "A shell's centre is the mean energy of the middle 80% of its filled states, over all its element's atoms, and its marks are the means around their 10% and 90% points. Its count includes its share of the bonds, so a formally empty shell has one too.", "What a shell has below the lowest energy that is counted, as in the 2s bands of N, O and F, is left out, so its count can be short.", "Energies are from the Fermi level, and states are counted down to −12 eV. A shell may have gaps between its marks, so its centre is a mean and needn't be a level. Weight in a distant band can pull a mark far out, and the centre too.", "Densities of states are of both spins, and are converged to about 5%, except beside narrow peaks and in dips. Those at the Fermi level are averaged over about 0.1 eV, so beside a steep edge they take in its tail.", "The rest of the states lies in shells that aren't named, such as most elements' outer s, or in no orbital, as between the atoms. Most metals' empty p shells aren't projected on, so their neighbours' counts and shares take in part of that weight.", "The d shell of La is wide enough to take in part of the neighbours' states, so its weight in the filled states and at the Fermi level can be too high.", "The f shell of La is empty in the free atom, so its count is mixed in from other states, and its weight in the filled states and at the Fermi level depends much on the projection."], "structure": {"cell": {"a": 3.613, "c": 6.231}, "sites": [["La", "2d", "1/3", "2/3", 0.2566], ["O", "1a", 0, 0, 0], ["N", "1b", 0, 0, 0.5]], "relaxed_in": "r²SCAN", "starting_structure": "a calculated one from the Alexandria database"}, "values": {"filled_shells": {"La 5d": {"electrons_per_atom": 1.5, "centre_eV": -3.01, "lower_mark_eV": -5.1, "upper_mark_eV": -0.2}, "La 4f": {"electrons_per_atom": 0.2, "centre_eV": -2.97, "lower_mark_eV": -5.0, "upper_mark_eV": -0.2}, "O 2p": {"electrons_per_atom": 4.8, "centre_eV": -4.92, "lower_mark_eV": -5.3, "upper_mark_eV": -3.7}, "N 2p": {"electrons_per_atom": 3.9, "centre_eV": -2.94, "lower_mark_eV": -3.6, "upper_mark_eV": -2.6}}, "states_at_the_fermi_level_per_eV_per_atom": 0.44, "mean_states_per_eV_per_atom_in_ranges_from_the_fermi_level": {"−1.5 to 0 eV": 0.17, "−0.3 to 0 eV": 0.46, "0 to 0.3 eV": 0.48, "0 to 1.5 eV": 0.51}, "shares_at_the_fermi_level_percent": {"La 5d": 77, "La 4f": 11, "N 2p": 3, "O 2p": 2, "the rest": 7}, "states_at_the_fermi_level_per_eV_per_atom_of_its_element": {"La 5d": 0.68, "La 4f": 0.098, "O 2p": 0.039, "N 2p": 0.047}}, "ground_state": {"method": "r²SCAN", "program": "our DFT code", "energy_above_hull_meV_per_atom": 91, "magnetic_order": "none"}, "notes_on_the_results": {"notes": ["Within 1.5 eV of the Fermi level the density of states, per eV and atom and averaged over about 0.1 eV, is highest (0.80) at +1.35 eV. Unaveraged, it is under 0.002, as in a gap or a very light band, from about −2.38 to −0.88 eV.", "The remaining notes are on the crystal's structure and ground state.", "The crystal lies 91 meV per atom above another structure of this formula, one from Alexandria in space group R-3m."]}, "run_times": {"this_property": ["Our DFT code, r²SCAN single point with density of states (4 atoms, 726 k-points, 4,851-point k-mesh for the density of states): 28 s on 4 vCPUs (Intel Xeon)."]}}